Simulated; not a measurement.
{"formula": "MnCrO4", "space_group": "P2/c", "property": "magnetic ground state among collinear orders", "method": {"name": "r²SCAN+U (U = 1.7 eV on Mn and 1 eV on Cr)", "program": "dft", "known_error": "On oxides and halides with a U in our tests, it told rightly whether a magnet has a net moment or is an antiferromagnet in 158 of 184, missed measured ordered moments by 0.3 μB on average, and gave an order to 10 of 11 that really have none. Its competing phases and elements may have used any of our builds. Put on one zero, their energies agreed within 0.13 meV per atom in nine of ten, but about one magnetic run in fifty ended in another state."}, "notes": ["The moments are spins alone, and a site's is that within a sphere whose radius is about 0.4 of its atom's shortest bond.", "A label such as O1 counts that element's sites, in the structure's order.", "The polarisation is averaged over about 0.1 eV."], "caution": "Some of these results are doubtful; see the notes after them.", "values": {"magnetic_order": "ferromagnetic", "kind_of_order_is_decided_in_this_method": true, "net_moment_μB_per_formula_unit": 5.0, "magnetisation_T": 1.05, "site_moments_μB": {"Mn": 2.69, "Cr": 1.83, "O1": -0.07, "O2": -0.09}, "spin_polarisation_at_fermi_level_percent": 100, "whole_band_gap_of_the_insulating_spin_eV": 2.44, "list_of_orders": [{"order": "parallel spins", "energy_meV_per_magnetic_atom": 0}, {"order": "spins opposed in half of the Cr–Cr pairs at 2.86 Å, half of the Mn–Mn pairs at 2.87 Å, 1/6 of the Cr–Mn pairs at 3.42 Å and half of the Mn–Mn pairs at 4.52 Å", "energy_meV_per_magnetic_atom": 12.9}, {"order": "spins opposed in none of the Cr–Cr pairs at 2.86 Å, all of the Mn–Mn pairs at 2.87 Å, 1/3 of the Cr–Mn pairs at 3.42 Å and none of the Mn–Mn pairs at 4.52 Å", "energy_meV_per_magnetic_atom": 17.9}, {"order": "spins opposed in all of the Cr–Cr pairs at 2.86 Å, all of the Mn–Mn pairs at 2.87 Å, 1/3 of the Cr–Mn pairs at 3.42 Å and all of the Mn–Mn pairs at 4.52 Å", "energy_meV_per_magnetic_atom": 22}, {"order": "Cr opposed to Mn (spins opposed in none of the Cr–Cr pairs at 2.86 Å, none of the Mn–Mn pairs at 2.87 Å, all of the Cr–Mn pairs at 3.42 Å and none of the Mn–Mn pairs at 4.52 Å)", "energy_meV_per_magnetic_atom": 47}]}, "measured": ["Measured on Mn0.5Cr0.5O2 (alloy, orthorhombically distorted rutile, CaCl2 type, Pnnm): saturation moment per atom 0.107 μB."], "structure": {"cell": {"a": 4.287, "b": 5.316, "c": 4.881, "beta": 89.3}, "sites": [["Mn", "2e", 0, 0.142, 0.25], ["Cr", "2f", 0.5, 0.6405, 0.25], ["O", "4g", 0.2345, 0.1144, 0.9191], ["O", "4g", 0.2622, 0.3873, 0.4172]], "relaxed_in": "r²SCAN+U (U = 1.7 eV on Mn and 1 eV on Cr)", "starting_structure": "a guess, made by putting other elements into another crystal's structure, and relaxing or resizing it with learned potentials"}, "ground_state": {"method": "r²SCAN+U", "program": "dft", "energy_above_hull_meV_per_atom": 46}, "notes_on_the_results": {"notes": ["By their coarse meshes of k-points, the list's energies can be several meV off.", "This is the lowest state found from 30 collinear starts. The list's distances and energies, per Mn or Cr atom, are from rougher runs with fewer k-points, on the structure relaxed from parallel spins. With the two compared states relaxed and with the full k-points, the best other state lies 10.1 meV per Mn or Cr atom higher. The gap depends on the magnetic order: on the k-points of the final runs in r²SCAN+U, an order with opposed spins at +10.1 meV per Mn or Cr atom has a gap of about 0.4 eV, where the given order has none. The list leaves out further states, from +27 up.", "The electrons with a U may settle in several states, and this is the lowest that a search found in this cell.", "It is a half-metal, with its gap in the minority spin.", "The crystal comes out as a metal with its U, which suits insulators: a U favours moments, and an order of charges or orbitals that would open a gap can be missed."]}}